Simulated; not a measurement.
{"formula": "VBO3", "space_group": "R-3c", "property": "relaxed structure and ground state", "method": {"name": "r²SCAN", "program": "VASP 6.6.1", "in_general": "The crystal is relaxed with density functional theory in VASP, a plane-wave PAW code, using r²SCAN, a meta-GGA functional, with spin. DFT starts from a learned potential's guess (PET-MAD or PET-OMat) where that lies near the starting structure, and from the starting structure too where the guess goes far. A few collinear magnetic orders are tried wherever a moment survives, and the relaxation keeps the starting symmetry unless such an order lowers it. All this is at 0 K, for perfectly ordered crystals, without zero-point energy, spin–orbit coupling, a Hubbard U or long-range dispersion forces. VASP gives the energies, forces and stresses, and our own optimiser moves the atoms and the cell, with the stress corrected for the finite cutoff."}, "structure": {"cell": {"a": 4.62, "c": 14.519}, "sites": [["V", "6b", 0, 0, 0], ["B", "6a", 0, 0, 0.25], ["O", "18e", 0.2981, 0, 0.25]], "relaxed_in": "r²SCAN", "starting_structure": "a measured one from the Crystallography Open Database", "before_relaxation": {"space_group": "R-3c", "cell": {"a": 4.62, "c": 14.509}, "sites": [["V", "6b", 0, 0, 0], ["B", "6a", 0, 0, 0.25], ["O", "18e", 0.3003, 0, 0.25]]}}, "values": {"volume_Å3_per_atom": 8.94, "density_g_per_cm3": 4.07, "formation_energy_eV_per_atom": -2.648, "cohesive_energy_eV_per_atom": 6.49, "band_gap_eV": 0.39, "least_direct_gap_eV": 0.45, "magnetic_order": "ferromagnetic", "net_spin_moment_μB_per_formula_unit": 2.0, "largest_atomic_spin_moment_μB": 1.6}, "measured": ["Measured at an unlisted temperature: a = 4.620 Å and c = 14.509 Å (Huppertz and Haberer, Zeitschrift für Naturforschung B 63, 713, 2008; COD 7209472). That crystal was made under high pressure. The relaxed volume is 0.1% larger. In the measured cell, the relaxed fractional coordinates put every atom within 0.01 Å of its measured place."], "notes_on_the_results": {"notes": ["Relaxed VBO₃: space group R-3c, 10 atoms in the primitive cell, 8.94 Å³ per atom, 4.07 g/cm³", "Neighbours: V has 6 O at 2.03 Å [VO₆ octahedron]. B has 3 O at 1.38 Å. O has 1 B at 1.38 Å and 2 V at 2.03 Å. The shortest V–V distance is 3.60 Å.", "Formation energy: −2.648 eV per atom, from bcc V (space group Im-3m), α-rhombohedral B (space group R-3m) and O₂ molecules.", "Magnetism: ferromagnetic, with a net moment of 2.00 μB per formula unit (μ₀M = 0.521 T). The moments within atomic spheres, whose radii are about 0.4 of each atom's shortest bond and so grow with it, are V 1.60 μB.", "This is the lowest state found from eight collinear starts. On the structure relaxed from parallel spins, rougher runs with fewer k-points give the states these energies in meV per V, by the share of V–V pairs that are opposed: parallel, 0; 1/6 at 3.60 Å and 1/3 at 4.62 Å, +4.0; 1/3 at 3.60 Å and 2/3 at 4.62 Å, +10.4; half at 3.60 Å and 2/3 at 4.62 Å, +13.8; all at 3.60 Å and none at 4.62 Å, +33. With each relaxed and with the full k-points, the best other state of short period lies 10.4 meV per V higher. An order that turns over less often, as with two layers up and two down, or unevenly, as with one spin in four, lies closer to parallel spins, at +5.2 meV per V with the full k-points, but isn't counted as the best other state. The list leaves out further states, from +16.1 up.", "Band gap (r²SCAN): 0.39 eV, indirect, from a point near k = (0, 0.23, 0.63) to Γ. Both edges belong to the majority spin. The least direct gap within one spin is 0.45 eV, at Γ. Here k is in the reciprocal axes of the conventional cell."]}, "run_times": {"this_calculation": ["The learned potential PET-OMat, first guess at the structure, which DFT may not use (10 atoms): 8 s on 4 vCPUs (AMD EPYC).", "VASP, r²SCAN single point, 12 runs: from 36 s (10 atoms, 108 k-points, light settings) to 6.1 min (20 atoms, 64 k-points, spin-polarised, light settings) on 4 vCPUs, summing to 32 min.", "VASP, r²SCAN single point, 3 runs (spin-polarised): from 4.7 min (20 atoms, 128 k-points) to 41 min (40 atoms, 64 k-points) on 16 vCPUs (AMD EPYC), summing to 52 min.", "The learned potential PET-OMat, finite-difference Hessian to precondition DFT's relaxation, 2 runs: 12 s (10 atoms) and 15 s (20 atoms) on 4 vCPUs (Intel Xeon).", "VASP, r²SCAN relaxation (10 atoms, 100 k-points, spin-polarised, 3 steps): 4.6 min on 4 vCPUs (Intel Xeon).", "VASP, r²SCAN relaxation (20 atoms, 128 k-points, spin-polarised, 2 steps): 11 min on 16 vCPUs (AMD EPYC).", "VASP, r²SCAN single point with band energies (10 atoms, 256 k-points, bands at 180 k-points, spin-polarised): 4.5 min on 16 vCPUs (AMD EPYC).", "Together these used 21 vCPU-hours."]}}